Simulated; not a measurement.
{"formula": "Na6Mo10O33", "space_group": "P-1", "property": "electric field gradients and quadrupole couplings", "method": {"name": "r²SCAN", "program": "dft", "known_error": "In our tests on 74 crystals, 83 quadrupole couplings of various elements lay typically 10% from the measured ones, and within 25% four times in five, though small ones can be far off."}, "notes": ["The gradients are for atoms at rest. Vzz is the tensor's principal value of largest size. A coupling is the size of eQVzz/h, for the isotope's tabulated quadrupole moment Q (Stone, IAEA, INDC(NDS)-0833, 2021). A site's number counts its element's sites in the structure's order.", "The remaining notes are on the crystal's structure and ground state.", "In a wide-gap oxide of Ti, V, Nb, Ta, Mo or W, the gap in r²SCAN is typically 0 to 15% below the measured edge of absorption, by our tests."], "caution": "Some of these results are doubtful; see the notes after them.", "values": {"sites": {"Na1": {"Vzz_1e21_V_per_m2": 1.03, "asymmetry": 0.76, "Vzz_axis": "at 78° to its shortest bond (to O)", "isotope": "23Na", "quadrupole_coupling_size_MHz": 2.59, "highest_NQR_line_MHz": 1.41}, "Na2": {"Vzz_1e21_V_per_m2": 1.09, "asymmetry": 0.42, "Vzz_axis": "at 84° to its shortest bond (to O)", "isotope": "23Na", "quadrupole_coupling_size_MHz": 2.75, "highest_NQR_line_MHz": 1.41}, "Na3": {"Vzz_1e21_V_per_m2": -0.68, "asymmetry": 0.71, "Vzz_axis": "towards a neighbouring O", "isotope": "23Na", "quadrupole_coupling_size_MHz": 1.7, "highest_NQR_line_MHz": 0.92}, "Mo1": {"Vzz_1e21_V_per_m2": -11.9, "asymmetry": 0.72, "isotope": "95Mo", "quadrupole_coupling_size_MHz": 6.33, "highest_NQR_line_MHz": 1.75}, "Mo2": {"Vzz_1e21_V_per_m2": 5.9, "asymmetry": 0.92, "isotope": "95Mo", "quadrupole_coupling_size_MHz": 3.14, "highest_NQR_line_MHz": 0.842}, "Mo3": {"Vzz_1e21_V_per_m2": 8.82, "asymmetry": 0.42, "isotope": "95Mo", "quadrupole_coupling_size_MHz": 4.69, "highest_NQR_line_MHz": 1.36}, "Mo4": {"Vzz_1e21_V_per_m2": 9.32, "asymmetry": 0.62, "isotope": "95Mo", "quadrupole_coupling_size_MHz": 4.96, "highest_NQR_line_MHz": 1.4}, "Mo5": {"Vzz_1e21_V_per_m2": -7.64, "asymmetry": 0.84, "isotope": "95Mo", "quadrupole_coupling_size_MHz": 4.06, "highest_NQR_line_MHz": 1.1}, "O1": {"Vzz_1e21_V_per_m2": 6.94, "asymmetry": 0.11, "isotope": "17O", "quadrupole_coupling_size_MHz": 4.3, "highest_NQR_line_MHz": 1.29}, "O2": {"Vzz_1e21_V_per_m2": 4.24, "asymmetry": 0.64, "isotope": "17O", "quadrupole_coupling_size_MHz": 2.62, "highest_NQR_line_MHz": 0.736}, "O3": {"Vzz_1e21_V_per_m2": -4.38, "asymmetry": 0.84, "isotope": "17O", "quadrupole_coupling_size_MHz": 2.71, "highest_NQR_line_MHz": 0.735}, "O4": {"Vzz_1e21_V_per_m2": 3.49, "asymmetry": 0.88, "isotope": "17O", "quadrupole_coupling_size_MHz": 2.16, "highest_NQR_line_MHz": 0.583}, "O5": {"Vzz_1e21_V_per_m2": -2.66, "asymmetry": 0.81, "isotope": "17O", "quadrupole_coupling_size_MHz": 1.65, "highest_NQR_line_MHz": 0.45}, "O6": {"Vzz_1e21_V_per_m2": 4.64, "asymmetry": 0.68, "isotope": "17O", "quadrupole_coupling_size_MHz": 2.87, "highest_NQR_line_MHz": 0.802}, "O7": {"Vzz_1e21_V_per_m2": -2.0, "asymmetry": 0.42, "isotope": "17O", "quadrupole_coupling_size_MHz": 1.24, "highest_NQR_line_MHz": 0.359}, "O8": {"Vzz_1e21_V_per_m2": 5.59, "asymmetry": 0.25, "isotope": "17O", "quadrupole_coupling_size_MHz": 3.46, "highest_NQR_line_MHz": 1.02}, "O9": {"Vzz_1e21_V_per_m2": 2.83, "asymmetry": 0.61, "isotope": "17O", "quadrupole_coupling_size_MHz": 1.75, "highest_NQR_line_MHz": 0.494}, "O10": {"Vzz_1e21_V_per_m2": -2.36, "asymmetry": 0.21, "isotope": "17O", "quadrupole_coupling_size_MHz": 1.46, "highest_NQR_line_MHz": 0.434}, "O11": {"Vzz_1e21_V_per_m2": 5.76, "asymmetry": 0.18, "isotope": "17O", "quadrupole_coupling_size_MHz": 3.57, "highest_NQR_line_MHz": 1.06}, "O12": {"Vzz_1e21_V_per_m2": -3.49, "asymmetry": 0.94, "isotope": "17O", "quadrupole_coupling_size_MHz": 2.16, "highest_NQR_line_MHz": 0.577}, "O13": {"Vzz_1e21_V_per_m2": 3.92, "asymmetry": 0.95, "isotope": "17O", "quadrupole_coupling_size_MHz": 2.43, "highest_NQR_line_MHz": 0.646}, "O14": {"Vzz_1e21_V_per_m2": 3.28, "asymmetry": 0.19, "isotope": "17O", "quadrupole_coupling_size_MHz": 2.03, "highest_NQR_line_MHz": 0.604}, "O15": {"Vzz_1e21_V_per_m2": 4.79, "asymmetry": 0.2, "isotope": "17O", "quadrupole_coupling_size_MHz": 2.96, "highest_NQR_line_MHz": 0.882}, "O16": {"Vzz_1e21_V_per_m2": 4.74, "asymmetry": 0.31, "isotope": "17O", "quadrupole_coupling_size_MHz": 2.93, "highest_NQR_line_MHz": 0.864}, "O17": {"Vzz_1e21_V_per_m2": -3.86, "asymmetry": 0.88, "isotope": "17O", "quadrupole_coupling_size_MHz": 2.39, "highest_NQR_line_MHz": 0.645}}}, "structure": {"cell": {"a": 7.547, "b": 8.14, "c": 12.348, "alpha": 70.8, "beta": 70.85, "gamma": 80.2}, "sites": [["Na", "2i", 0.1247, 0.8699, 0.7558], ["Na", "2i", 0.3728, 0.5453, 0.2481], ["Na", "2i", 0.39, 0.1432, 0.2153], ["Mo", "2i", 0.0481, 0.2695, 0.5054], ["Mo", "2i", 0.1716, 0.4258, 0.6832], ["Mo", "2i", 0.2133, 0.1109, 0.9802], ["Mo", "2i", 0.2224, 0.5196, 0.9672], ["Mo", "2i", 0.451, 0.734, 0.4884], ["O", "1a", 0, 0, 0], ["O", "2i", 0.0185, 0.0642, 0.5997], ["O", "2i", 0.0108, 0.3466, 0.0085], ["O", "2i", 0.0347, 0.5803, 0.3746], ["O", "2i", 0.0954, 0.5736, 0.7639], ["O", "2i", 0.1855, 0.2498, 0.3677], ["O", "2i", 0.1707, 0.224, 0.7917], ["O", "2i", 0.1949, 0.6635, 0.5173], ["O", "2i", 0.1966, 0.0628, 0.1299], ["O", "2i", 0.2894, 0.4923, 0.0922], ["O", "2i", 0.2836, 0.309, 0.5342], ["O", "2i", 0.3578, 0.6744, 0.8497], ["O", "2i", 0.3509, 0.321, 0.9166], ["O", "2i", 0.3893, 0.972, 0.9269], ["O", "2i", 0.393, 0.8434, 0.5926], ["O", "2i", 0.4448, 0.887, 0.3563], ["O", "2i", 0.4321, 0.4711, 0.62]], "relaxed_in": "r²SCAN", "starting_structure": "a measured one from the Crystallography Open Database"}, "ground_state": {"method": "r²SCAN", "program": "dft", "energy_above_hull_meV_per_atom": 17, "magnetic_order": "none"}, "notes_on_the_results": {"notes": ["Where the asymmetry is near 1, Vzz's sign and axis say little.", "The remaining notes are on the crystal's structure and ground state.", "The crystal's relaxation moved far from the starting structure."]}, "run_times": {"this_property": ["r²SCAN single point with electric field gradients (49 atoms, 72 k-points): 37 s on 16 vCPUs (AMD EPYC)."]}}